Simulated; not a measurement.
{"series": "Responses to fields and strains: AlN with n Mg on cation sites and n Ti on cation sites, in a cell of 48 formula units, as a film at -3% strain", "what_changes": "the number n", "about": "These values are gathered from the members' own records, and the series may have further members that aren't given here. A pair of members is compared in the methods that have both. The methods disagree on it if two put it in opposite orders, each by more than any stated margin, and it's otherwise too close to tell if one is within that margin. Signs are counted likewise. A percentage is null where the mean size is within the margin. Agreement between methods doesn't show that they're right.", "quantities": [{"quantity": "the wurtzite phase's static permittivity along c", "methods_and_checks": ["DFT, for one domain at 0 K, from structures that the learned potential PET-MAD proposed. Each functional has its own relaxations. Against measurements, the static permittivity of stress-free cells in r²SCAN+rVV10 had errors of −35 to +15% (9 values) in AlN and its alloys."], "members": [{"member": "n = 0 (Al48N48)", "r²SCAN+rVV10": 8.66, "r²SCAN": 8.69, "PBEsol": 9.24, "LDA": 9.0}, {"member": "n = 4 (Al40Mg4Ti4N48)", "r²SCAN+rVV10": 10.03, "r²SCAN": 10.07, "PBEsol": 10.76, "LDA": 10.51}, {"member": "n = 8 (Al32Mg8Ti8N48)", "r²SCAN+rVV10": 10.58, "r²SCAN": 10.62, "PBEsol": 11.39, "LDA": 11.15}], "agreement": {"margin": 0.05, "all methods": {"on_each_member's_sign": {"agree": 3, "disagree": 0}, "on_each_pair's_order": {"agree": 3, "disagree": 0}}, "r²SCAN against r²SCAN+rVV10": {"on_each_member's_sign": {"agree": 3, "disagree": 0}, "on_each_pair's_order": {"agree": 3, "disagree": 0}, "mean_difference": 0.0367, "mean_absolute_difference_as_percent_of_the_mean_size": 0.4, "mean_absolute_difference_in_changes_between_members_as_percent_of_their_mean_size": 0.5}, "PBEsol against r²SCAN+rVV10": {"on_each_member's_sign": {"agree": 3, "disagree": 0}, "on_each_pair's_order": {"agree": 3, "disagree": 0}, "mean_difference": 0.707, "mean_absolute_difference_as_percent_of_the_mean_size": 7.2, "mean_absolute_difference_in_changes_between_members_as_percent_of_their_mean_size": 12.0}, "LDA against r²SCAN+rVV10": {"on_each_member's_sign": {"agree": 3, "disagree": 0}, "on_each_pair's_order": {"agree": 3, "disagree": 0}, "mean_difference": 0.463, "mean_absolute_difference_as_percent_of_the_mean_size": 4.7, "mean_absolute_difference_in_changes_between_members_as_percent_of_their_mean_size": 12.0}}}, {"quantity": "the wurtzite phase's e33, in C/m²", "methods_and_checks": ["DFT, for one domain at 0 K, from structures that the learned potential PET-MAD proposed. Each functional has its own relaxations. Against measurements, the constants e of stress-free cells in r²SCAN+rVV10 had errors of −13 to +24% (14 values) in AlN and its alloys."], "members": [{"member": "n = 0 (Al48N48)", "r²SCAN+rVV10": 1.03, "r²SCAN": 0.98, "PBEsol": 1.08, "LDA": 1.14}, {"member": "n = 4 (Al40Mg4Ti4N48)", "r²SCAN+rVV10": 1.18, "r²SCAN": 1.13, "PBEsol": 1.24, "LDA": 1.32}, {"member": "n = 8 (Al32Mg8Ti8N48)", "r²SCAN+rVV10": 1.1, "r²SCAN": 1.04, "PBEsol": 1.15, "LDA": 1.24}], "agreement": {"margin": 0.015, "all methods": {"on_each_member's_sign": {"agree": 3, "disagree": 0}, "on_each_pair's_order": {"agree": 3, "disagree": 0}}, "r²SCAN against r²SCAN+rVV10": {"on_each_member's_sign": {"agree": 3, "disagree": 0}, "on_each_pair's_order": {"agree": 3, "disagree": 0}, "mean_difference": -0.0533, "mean_absolute_difference_as_percent_of_the_mean_size": 4.8, "mean_absolute_difference_in_changes_between_members_as_percent_of_their_mean_size": 6.7}, "PBEsol against r²SCAN+rVV10": {"on_each_member's_sign": {"agree": 3, "disagree": 0}, "on_each_pair's_order": {"agree": 3, "disagree": 0}, "mean_difference": 0.0533, "mean_absolute_difference_as_percent_of_the_mean_size": 4.8, "mean_absolute_difference_in_changes_between_members_as_percent_of_their_mean_size": 6.7}, "LDA against r²SCAN+rVV10": {"on_each_member's_sign": {"agree": 3, "disagree": 0}, "on_each_pair's_order": {"agree": 3, "disagree": 0}, "mean_difference": 0.13, "mean_absolute_difference_as_percent_of_the_mean_size": 11.8, "mean_absolute_difference_in_changes_between_members_as_percent_of_their_mean_size": 20.0}}}, {"quantity": "the wurtzite phase's d33 with its plane clamped, in pm/V", "methods_and_checks": ["DFT, for one domain at 0 K, from structures that the learned potential PET-MAD proposed. Each functional has its own relaxations. Against measurements, the constants d of stress-free cells in r²SCAN+rVV10 had errors of −22 to +28% (9 values) in AlN and its alloys."], "members": [{"member": "n = 0 (Al48N48)", "r²SCAN+rVV10": 2.17, "r²SCAN": 2.08, "PBEsol": 2.45, "LDA": 2.47}, {"member": "n = 4 (Al40Mg4Ti4N48)", "r²SCAN+rVV10": 2.96, "r²SCAN": 2.84, "PBEsol": 3.36, "LDA": 3.41}, {"member": "n = 8 (Al32Mg8Ti8N48)", "r²SCAN+rVV10": 3.15, "r²SCAN": 2.99, "PBEsol": 3.56, "LDA": 3.68}], "agreement": {"margin": 0.05, "all methods": {"on_each_member's_sign": {"agree": 3, "disagree": 0}, "on_each_pair's_order": {"agree": 3, "disagree": 0}}, "r²SCAN against r²SCAN+rVV10": {"on_each_member's_sign": {"agree": 3, "disagree": 0}, "on_each_pair's_order": {"agree": 3, "disagree": 0}, "mean_difference": -0.123, "mean_absolute_difference_as_percent_of_the_mean_size": 4.5, "mean_absolute_difference_in_changes_between_members_as_percent_of_their_mean_size": 7.1}, "PBEsol against r²SCAN+rVV10": {"on_each_member's_sign": {"agree": 3, "disagree": 0}, "on_each_pair's_order": {"agree": 3, "disagree": 0}, "mean_difference": 0.363, "mean_absolute_difference_as_percent_of_the_mean_size": 13.2, "mean_absolute_difference_in_changes_between_members_as_percent_of_their_mean_size": 13.3}, "LDA against r²SCAN+rVV10": {"on_each_member's_sign": {"agree": 3, "disagree": 0}, "on_each_pair's_order": {"agree": 3, "disagree": 0}, "mean_difference": 0.427, "mean_absolute_difference_as_percent_of_the_mean_size": 15.5, "mean_absolute_difference_in_changes_between_members_as_percent_of_their_mean_size": 23.5}}}, {"quantity": "the wurtzite phase's thickness coupling kt², in %", "methods_and_checks": ["DFT, for one domain at 0 K, from structures that the learned potential PET-MAD proposed. Each functional has its own relaxations. Against measurements, the coupling of stress-free cells in r²SCAN+rVV10 had errors of −4 to +94% (7 values) in AlN and its alloys."], "members": [{"member": "n = 0 (Al48N48)", "r²SCAN+rVV10": 2.8, "r²SCAN": 2.6, "PBEsol": 3.1, "LDA": 3.4}, {"member": "n = 4 (Al40Mg4Ti4N48)", "r²SCAN+rVV10": 3.8, "r²SCAN": 3.5, "PBEsol": 4.2, "LDA": 4.6}, {"member": "n = 8 (Al32Mg8Ti8N48)", "r²SCAN+rVV10": 3.5, "r²SCAN": 3.2, "PBEsol": 3.9, "LDA": 4.4}], "agreement": {"margin": 0.15, "all methods": {"on_each_member's_sign": {"agree": 3, "disagree": 0}, "on_each_pair's_order": {"agree": 3, "disagree": 0}}, "r²SCAN against r²SCAN+rVV10": {"on_each_member's_sign": {"agree": 3, "disagree": 0}, "on_each_pair's_order": {"agree": 3, "disagree": 0}, "mean_difference": -0.267, "mean_absolute_difference_as_percent_of_the_mean_size": 7.9, "mean_absolute_difference_in_changes_between_members_as_percent_of_their_mean_size": 10.0}, "PBEsol against r²SCAN+rVV10": {"on_each_member's_sign": {"agree": 3, "disagree": 0}, "on_each_pair's_order": {"agree": 3, "disagree": 0}, "mean_difference": 0.367, "mean_absolute_difference_as_percent_of_the_mean_size": 10.9, "mean_absolute_difference_in_changes_between_members_as_percent_of_their_mean_size": 10.0}, "LDA against r²SCAN+rVV10": {"on_each_member's_sign": {"agree": 3, "disagree": 0}, "on_each_pair's_order": {"agree": 3, "disagree": 0}, "mean_difference": 0.767, "mean_absolute_difference_as_percent_of_the_mean_size": 22.8, "mean_absolute_difference_in_changes_between_members_as_percent_of_their_mean_size": 30.0}}}, {"quantity": "the wurtzite phase's C33, in GPa", "methods_and_checks": ["DFT, for one domain at 0 K, from structures that the learned potential PET-MAD proposed. Each functional has its own relaxations. Against measurements, the stiffness of stress-free cells in r²SCAN+rVV10 had errors of −16 to +14% (19 values) in AlN and its alloys."], "members": [{"member": "n = 0 (Al48N48)", "r²SCAN+rVV10": 475.0, "r²SCAN": 473.0, "PBEsol": 441.0, "LDA": 463.0}, {"member": "n = 4 (Al40Mg4Ti4N48)", "r²SCAN+rVV10": 399.0, "r²SCAN": 397.0, "PBEsol": 369.0, "LDA": 386.0}, {"member": "n = 8 (Al32Mg8Ti8N48)", "r²SCAN+rVV10": 348.0, "r²SCAN": 347.0, "PBEsol": 323.0, "LDA": 336.0}], "agreement": {"margin": 1.5, "all methods": {"on_each_member's_sign": {"agree": 3, "disagree": 0}, "on_each_pair's_order": {"agree": 3, "disagree": 0}}, "r²SCAN against r²SCAN+rVV10": {"on_each_member's_sign": {"agree": 3, "disagree": 0}, "on_each_pair's_order": {"agree": 3, "disagree": 0}, "mean_difference": -1.67, "mean_absolute_difference_as_percent_of_the_mean_size": 0.4, "mean_absolute_difference_in_changes_between_members_as_percent_of_their_mean_size": 0.8}, "PBEsol against r²SCAN+rVV10": {"on_each_member's_sign": {"agree": 3, "disagree": 0}, "on_each_pair's_order": {"agree": 3, "disagree": 0}, "mean_difference": -29.7, "mean_absolute_difference_as_percent_of_the_mean_size": 7.3, "mean_absolute_difference_in_changes_between_members_as_percent_of_their_mean_size": 7.1}, "LDA against r²SCAN+rVV10": {"on_each_member's_sign": {"agree": 3, "disagree": 0}, "on_each_pair's_order": {"agree": 3, "disagree": 0}, "mean_difference": -12.3, "mean_absolute_difference_as_percent_of_the_mean_size": 3.0, "mean_absolute_difference_in_changes_between_members_as_percent_of_their_mean_size": 0.8}}}]}